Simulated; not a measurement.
{"property": "capture of carriers at a defect's level", "host": "Hf₀.₅Zr₀.₅O₂ in hafnia's polar orthorhombic form, with Hf and Zr in alternate (001) planes", "formula": "HfZrO4", "space_group": "Pc", "defect": "Al on a site of Zr next to Y on a site of Hf", "symbol": "Al_Zr–Y_Hf", "level": "(+1/0)", "series": ["Capture at the levels of Al_Zr–Y_Hf in Hf₀.₅Zr₀.₅O₂ in hafnia's polar orthorhombic form, with Hf and Zr in alternate (001) planes", "Capture at the (+1/0) level of Al_Zr in Hf₀.₅Zr₀.₅O₂ in hafnia's polar orthorhombic form, with Hf and Zr in alternate (001) planes, alone and with a neighbouring defect", "Capture at the (+1/0) level of Y_Hf in Hf₀.₅Zr₀.₅O₂ in hafnia's polar orthorhombic form, with Hf and Zr in alternate (001) planes, alone and with a neighbouring defect"], "method": "Every value is calculated by DFT, and not measured, in our plane-wave PAW DFT code. Each is under its method's name: the screened hybrid HSE06; DD-r²SCAN, which is r²SCAN with a share of 1/ε∞ = 0.205 of unscreened exact exchange; the middle-range hybrid HISS; or plain r²SCAN, whose gap is too narrow. The cell has 144 sites, on r²SCAN's lattice, with one mean-value k-point and smooth cutoffs centred on 510 eV (HSE06 and HISS) and 540 eV (DD-r²SCAN and r²SCAN). Each charge's start came from a search of many sites, shapes and spins in r²SCAN and HSE06, on an earlier build. HSE06 relaxed those starts. To find two states that a downhill path joins, one charge's structure is then given the other charge and relaxed. Each method relaxed both states at those spins, and followed each along the line through the minima, with closed shells kept unpolarised. Lower electronic states were searched for at both minima's structures, and not at the other points. The points take a looser SCF tolerance than the default, which moved a test's energy by under 0.2 meV. Where the carrier leaves its orbital on the defect, the difference of the two curves is extended as a straight line. Levels have Kumagai and Oba's correction (Phys. Rev. B 89, 195205), and count from that method's own band edges. The ions beyond the cell are added, as a second vibration that a point charge displaces, to the relaxation energies, Huang–Rhys factors, light, barriers and cross-sections. Cross-sections follow Alkauskas, Yan and Van de Walle (Phys. Rev. B 90, 075202), on each method's anharmonic curves. All take HSE06's electron–phonon coupling with the bands within 26 meV of the edge, uncorrected for the cell's charge, and a point charge's Sommerfeld factor at HSE06's harmonic mean mass. That analysis is by our own code. There is no spin–orbit coupling, dispersion term, vibrational entropy or narrowing of the gap by vibrations.", "lab_check": {"result": "This kind missed most of the marks that were set before it was compared with measurements. Only its levels passed. The figures are HSE06's, mostly for Si, Ge and GaN, and no gate oxide or silicon nitride was checked.", "levels": "Passed in HSE06 and DD-r²SCAN, and missed in the other two. 55 of 57 were found, and missed by 0.13 eV on average (10% of the gap), and by up to 0.67. DD-r²SCAN's missed by 0.13, HISS's by 0.18 and r²SCAN's by 0.28. Differences within a host missed by 0.14 eV, which is 90% of their mean size, though those over 0.2 eV had the right sign in 93% of pairs. The only three in oxides (Ga₂O₃ and ZnO) were all about 0.4 eV too shallow (34 to 71% of their depth). HSE06's gaps of GaN and AlN are 8% too narrow, and the other hybrids' 5 to 16% too wide. Oxides' gaps may be further off.", "relaxation_energies": "Missed. 20 were too large by 0.17 eV on average (53% of the measured mean), as an offset and not a factor, and the other hybrids' were larger still. In GaN about 0.07 eV of that comes from how the measured ones are defined. Changes within a host were good to 28%, and those over 0.1 eV had the right sign in 96% of pairs. Ten phonon energies were 37% too low, largely as they leave out the ions beyond the cell.", "light": "Missed. All 16 energies were too low, by 0.45 eV on average (17%; DD-r²SCAN's missed by 12% and HISS's by 11%) and by up to 1.3 in ZnO, though changes over 0.2 eV within a host all had the right sign. Ten widths in GaN were within 11% on average, but their order was unreliable.", "cross_sections": "Missed badly. 30 of 44 got a value. The 16 that release under three times their relaxation energy were off by a median factor of 10, and by up to 10⁵. The other 14 were off by a median factor of about 6,000, and by up to 10¹⁰ or more, nearly all too low, as were all 7 at attractive centres.", "barriers": "Missed. The cross-sections' own had a value for only 11, which missed by 0.02 eV on average, or as much as their size. Of the 16 classical barriers on the curves, 8 were under 0.1 eV, and the rest were 0.12 to 2.3 eV. So a high barrier or a small cross-section here doesn't show that the real capture is slow."}, "known_error": "A random sample, of 69 levels of 25 defects, was repeated in HSE06 in a cell about twice as large, at one k-point. In gaps over 2 eV the levels moved by 0.3% of the gap on average, the relaxation energies by 1.5% of their mean and the barriers by 5% of theirs. In narrower gaps those were 1.3%, 7% and 27%, the last mostly in a few cases. Cross-sections typically moved under twofold, but at worst by over 10⁵ (in Ge). By the later, fuller set of those repeats, about one in nine distances between the minima, and one in seven Huang–Rhys factors, moved by 10% or more. Searching 26 crossings in all coordinates changed their barriers by about 20% of their mean, and lowered 5 by over 0.1 eV. In a small cell, VASP's HSE06 repeated 172 sums of the two relaxation energies to 0.3% of their mean in the wider gaps, and to 0.5% in the narrower. In one more it ended in another electronic state, and was 55% higher. A barrier that rests on an extended curve is rough. Searching 61 defects again, with three times the random moves, found a lower state at 7 of their 183 stable charges (4%).", "definitions": "Q is the mass-weighted distance along the straight line from the higher charge's minimum (x = 0) to the lower's (x = 1). A charge's relaxation energy is its energy at the other's structure above its own minimum. Its phonon energy is from the cell's curvature along Q about that minimum, and its Huang–Rhys factor counts the phonons in its relaxation. A barrier on the curves is the least classical energy at which the two states meet, with the carrier at its band's edge. Tunnelling or a crossing off the line can make a real activation energy far lower, and a repulsive centre's field adds to it. Marcus's is (released − λ)²/4λ, for the mean relaxation energy λ, where the two are within twofold. A capture is inverted if it releases more than the final charge's relaxation energy. Light's energies are vertical ones, between the level and that band's edge. They're given where they lie in the gap and both charges keep the carrier on the defect, and don't show that it glows. A width is at half height, for a Gaussian. It takes one vibration along the line for all those in the cell, and so is narrower than they would give wherever soft and stiff ones both take part. A cross-section is for direct capture by many phonons alone, into one final structure, and is the coefficient over √(3kT/m), with the density-of-states mass. It leaves out capture through excited or hydrogen-like states, other vibrations, Auger capture and light, so a real one can be far larger. The carrier is taken to be in its band, though many oxides trap holes by themselves. A host's atom between the sites, with an empty site beside it, has sometimes just swung aside by about 1 Å, with its bonds whole. A small v is a vacancy.", "notes_with_values_in_HSE06_unless_they_name_another_method": ["In this host HSE06 traps a hole with no defect, about 0.35 eV from its band's edge. So a defect binds one only by as much as its level is deeper than that.", "Some of these results are doubtful; see the notes after them."], "band_gap_eV": {"HSE06": 5.62, "DD-r²SCAN": 6.33, "HISS": 6.49, "r²SCAN": 4.47}, "level_above_valence_band_eV": {"HSE06": 0.55, "DD-r²SCAN": 0.93, "HISS": 1.01, "r²SCAN": -0.02}, "distance_between_the_minima_u½Å": {"HSE06": 3.05, "DD-r²SCAN": 3.23, "HISS": 3.39, "r²SCAN": 2.42}, "longest_move_of_an_atom_Å": {"HSE06": 0.19, "DD-r²SCAN": 0.15, "HISS": 0.16, "r²SCAN": 0.13}, "part_of_each_relaxation_energy_from_ions_beyond_the_cell_eV": 0.29, "states": [{"charge": 1, "net_spin_μB": 1, "structure_in_HSE06": "One Al lies 0.47 Å from a 7-fold site of Zr, with 6 O at 1.84 to 2.13 Å. One Y lies on a 7-fold site of Hf, with 8 O at 2.17 to 3.04 Å. Those two atoms are 3.55 Å apart. Of the host's other atoms, these have drawn together: O–O from 2.73 to 1.46 Å. Of the host's other atoms, these have drawn apart: Zr–O from 2.16 to 3.16 Å.", "relaxation_is_a_rough_one_from_an_extended_curve_in": "HSE06, DD-r²SCAN and r²SCAN", "relaxation_energy_eV": {"HSE06": 1.0, "DD-r²SCAN": 1.13, "HISS": 1.28, "r²SCAN": 0.8}, "phonon_energy_meV": {"HSE06": 27, "DD-r²SCAN": 27, "HISS": 28, "r²SCAN": 23}, "Huang_Rhys_factor": {"HSE06": 29.0, "DD-r²SCAN": 35.0, "HISS": 39.0, "r²SCAN": 26.0}}, {"charge": 0, "net_spin_μB": 0, "structure_in_HSE06": "One Al lies 0.48 Å from a 7-fold site of Zr, with 6 O at 1.84 to 2.11 Å. One Y lies on a 7-fold site of Hf, with 8 O at 2.18 to 3.00 Å. Those two atoms are 3.56 Å apart. Of the host's other atoms, these have drawn together: O–O from 2.73 to 1.47 Å. Of the host's other atoms, these have drawn apart: Zr–O from 2.16 to 3.17 Å.", "relaxation_energy_eV": {"HSE06": 1.34, "DD-r²SCAN": 1.35, "HISS": 1.44, "r²SCAN": 0.97}, "phonon_energy_meV": {"HSE06": 31, "DD-r²SCAN": 30, "HISS": 30, "r²SCAN": 31}, "Huang_Rhys_factor": {"HSE06": 37.0, "DD-r²SCAN": 39.0, "HISS": 42.0, "r²SCAN": 25.0}}], "electron_capture": {"reaction": "Al_Zr–Y_Hf(+1) + e⁻ → Al_Zr–Y_Hf(0)", "centre": "attractive", "energy_released_eV": {"HSE06": 5.07, "DD-r²SCAN": 5.4, "HISS": 5.48, "r²SCAN": 4.49}, "barrier_rests_on_an_extended_curve_in": "r²SCAN", "barrier_on_the_curves_eV": {"DD-r²SCAN": "over 2.5", "HISS": "over 2.5"}, "Marcus's_barrier_eV": {"HSE06": "over 2.5", "DD-r²SCAN": "over 2.5", "HISS": "over 2.5", "r²SCAN": "over 2.5"}, "emitted_light_eV": {"HSE06": 3.72, "DD-r²SCAN": 4.05, "HISS": 4.04, "r²SCAN": 3.52}, "its_width_at_0_K_eV": {"HSE06": 0.58, "DD-r²SCAN": 0.55, "HISS": 0.56, "r²SCAN": 0.54}, "doubts_on_the_cross_section": "In HSE06 the capture releases over three times its relaxation energy, where one vibration gives far too little, and other routes usually take over. An attractive centre often captures much faster through its hydrogen-like states.", "direct_multiphonon_cross_section_at_300_K_cm²": {"HSE06": "under 1e-24", "DD-r²SCAN": "under 1e-24", "HISS": "under 1e-24", "r²SCAN": "under 1e-24"}, "in_HSE06": {"coupling_eV_per_u½Å": 0.005, "coupling_taken_at": "Al_Zr–Y_Hf(+1)", "Sommerfeld_factor_at_300_K": 9.2}}, "hole_capture": {"reaction": "Al_Zr–Y_Hf(0) + h⁺ → Al_Zr–Y_Hf(+1)", "centre": "neutral", "energy_released_eV": {"HSE06": 0.55, "DD-r²SCAN": 0.93, "HISS": 1.01, "r²SCAN": -0.02}, "barrier_rests_on_an_extended_curve_in": "HSE06, DD-r²SCAN, HISS and r²SCAN", "barrier_on_the_curves_eV": {"HSE06": 0.06, "DD-r²SCAN": 0.01, "HISS": 0.02}, "Marcus's_barrier_eV": {"HSE06": 0.08, "DD-r²SCAN": 0.02, "HISS": 0.02, "r²SCAN": 0.23}, "absorbed_light_that_frees_the_carrier_eV": {"HSE06": 1.9, "DD-r²SCAN": 2.28, "HISS": 2.45, "r²SCAN": 0.95}, "doubts_on_the_cross_section": "A value over 1.7e-14 cm² passes what s-wave scattering allows at 300 K, so it only shows that the capture is very fast.", "direct_multiphonon_cross_section_at_300_K_cm²": {"HSE06": 5.7e-15, "DD-r²SCAN": 3.8e-14, "HISS": 2.6e-14, "r²SCAN": 5.3e-18}, "its_range_among_the_hybrids_in_decades": 0.8, "in_HSE06": {"coupling_eV_per_u½Å": 0.041, "coupling_taken_at": "Al_Zr–Y_Hf(+1)", "Sommerfeld_factor_at_300_K": 1.0, "coefficient_at_300_K_cm³_per_s": 4.2e-08, "cross_section_cm²": {"150 K": 4.6e-15, "450 K": 6.5e-15}, "its_activation_energy_near_300_K_eV": 0.01}}, "agreement_between_methods": {"the_level_lies": {"in the gap's lower half": "HSE06, DD-r²SCAN and HISS", "outside the gap": "r²SCAN"}, "the_lower_barrier_on_the_curves_is": {"the hole's": "HSE06, DD-r²SCAN, HISS and r²SCAN"}, "the_electron's_capture_is": {"inverted": "HSE06, DD-r²SCAN, HISS and r²SCAN"}, "the_hole's_capture_is": {"not inverted": "HSE06, DD-r²SCAN, HISS and r²SCAN"}, "range_of_λ_among_the_hybrids_as_percent_of_its_mean": 15}, "atoms_in_HSE06": {"orbital_that_takes_the_carrier": "By Löwdin's projections at x = 0.5 and one k-point, which can make like atoms differ, it has 52% on O14 (mostly p) and 24% on O11 (mostly p), and 10% on the half of the atoms that is furthest from the defect.", "bonds_and_near_distances_that_change_most_Å_from_+1_to_0": ["O11–O14 2.37 → 2.67", "Zr2–O14 2.353 → 2.165", "O11–Y1 2.375 → 2.252", "O14–Hf2 2.148 → 2.047", "Hf2–O15 2.162 → 2.256", "Zr2–O13 2.189 → 2.273", "O16–Zr1 2.221 → 2.293"], "columns": "atom | place at x = 0, in Å from the defect's middle | move to x = 1, in Å | moments at x = 0 and 1, in μB | Bader charges likewise", "nearest_atoms": ["Al1 | 1.04 0.11 1.43 | -0.01 0.00 0.00 | 0.00 0.00 | 2.59 2.59", "Y1 | -1.04 -0.11 -1.43 | -0.03 -0.01 0.00 | 0.01 0.00 | 2.28 2.28", "O1 | 2.49 0.89 2.25 | 0.00 0.00 -0.01 | 0.00 0.00 | -1.50 -1.50", "O2 | -0.08 1.25 2.42 | 0.00 0.00 0.01 | 0.00 0.00 | -1.47 -1.48", "O3 | 1.28 -1.43 0.35 | 0.01 0.02 -0.02 | 0.00 0.00 | -0.80 -0.81", "O4 | 0.67 -1.05 2.94 | 0.00 0.00 0.00 | 0.00 0.00 | -1.46 -1.46", "O5 | 0.30 1.20 -0.02 | -0.01 0.01 0.01 | 0.00 0.00 | -1.49 -1.49", "O6 | -0.17 -1.32 0.41 | 0.01 0.02 0.01 | 0.00 0.00 | -0.83 -0.83", "O7 | -1.95 -1.91 -2.25 | -0.06 0.01 -0.03 | 0.01 0.00 | -1.38 -1.38", "O8 | -2.47 0.96 -0.14 | -0.01 0.01 0.02 | 0.00 0.00 | -1.39 -1.39", "O9 | 0.07 1.30 -2.75 | -0.03 0.02 0.01 | 0.00 0.00 | -1.40 -1.40", "O10 | -2.69 0.95 -2.76 | -0.01 0.00 0.00 | 0.00 0.00 | -1.38 -1.39", "O11 | 0.84 -1.23 -2.35 | -0.18 0.00 -0.03 | 0.27 0.00 | -1.21 -1.36", "O12 | 2.97 1.07 -0.29 | 0.00 -0.03 -0.02 | 0.00 0.00 | -1.34 -1.34", "Zr1 | 1.28 -0.08 -4.06 | -0.04 -0.03 0.05 | 0.00 0.00 | 2.74 2.74", "Hf1 | 1.45 -2.93 -1.50 | 0.04 0.10 -0.05 | -0.01 0.00 | 2.76 2.77", "O13 | 5.45 -3.79 -5.25 | 0.02 0.00 0.01 | 0.00 0.00 | -1.38 -1.38", "Hf2 | 4.23 0.02 -1.46 | -0.04 -0.11 -0.03 | 0.00 0.00 | 2.77 2.77", "O14 | 3.15 -1.72 -2.12 | 0.11 -0.07 -0.03 | 0.62 0.00 | -0.97 -1.38", "O15 | 5.52 1.22 -0.21 | 0.00 -0.01 0.00 | 0.00 0.00 | -1.38 -1.38", "O16 | 2.84 0.90 -5.30 | 0.01 0.01 0.01 | 0.00 0.00 | -1.39 -1.39", "Zr2 | 3.88 -2.82 -4.07 | -0.01 0.05 0.09 | 0.00 0.00 | 2.73 2.74", "O17 | 5.87 -1.14 -2.22 | 0.07 0.01 0.01 | 0.03 0.00 | -1.38 -1.39"]}, "curves_in_HSE06": {"columns": "x | Q in u½Å | the cell's energy in eV above its own minimum, of Al_Zr–Y_Hf(+1) | of Al_Zr–Y_Hf(0). Brackets mark a point that the curve leaves out, as one charge's electrons are changing their state there or before it, and a dash one that wasn't obtained.", "points": ["-1.66 | -5.06 | 2.620 | 7.586", "-1.24 | -3.78 | 1.414 | 5.364", "-0.83 | -2.53 | 0.612 | 3.553", "-0.42 | -1.28 | 0.152 | 2.133", "0.00 | 0.00 | 0.000 | 1.058", "0.25 | 0.76 | 0.051 | 0.596", "0.50 | 1.53 | 0.194 | 0.266", "0.75 | 2.29 | 0.409 | 0.067", "1.00 | 3.05 | (0.628) | 0.000", "1.36 | 4.16 | (0.769) | 0.143", "1.74 | 5.31 | – | 0.607", "2.12 | 6.46 | – | 1.410", "2.50 | 7.64 | – | 2.614"]}, "host_crystal": {"primitive_cell_Å": ["0.0000 5.0511 0.0000", "-0.0077 0.0000 5.0781", "5.2654 0.0000 -0.0080"], "supercell_matrix": [[-2, 1, -1], [1, -2, -1], [-1, -2, 1]], "nearest_image_Å": 12.5, "means_over_directions_in_r²SCAN": {"optical_permittivity": 4.88, "static_permittivity": 23.6, "mean_longitudinal_optical_phonon_meV": 83}, "masses_of_one_band_and_valley_in_HSE06": {"electron": {"density_of_states": 1.8, "harmonic_mean": 1.8}, "hole": {"density_of_states": 2.5, "harmonic_mean": 1.7}}}, "notes_on_the_results": {"notes_with_values_in_HSE06_unless_they_name_another_method": ["The search for starts, in HSE06 or r²SCAN, met a state well under its own lowest Al_Zr–Y_Hf(+1), at this charge or another, in which the host had rearranged further or another defect had formed. That state wasn't taken as a start.", "In HISS the carrier changes its orbital on the defect between the minima. The curves keep to one orbital, so barriers beyond that change are less sure.", "In r²SCAN the level lies outside the gap, so one of the two charges would give up its carrier to a band.", "With no defect, this host traps two holes in HSE06 as an O–O bond, and this level is little deeper than that, if at all. "]}, "run_times": ["HSE06 relaxation and search for lower electronic states in our DFT code, 3 runs (144 atoms): 32 to 46 s each on one H100.", "HSE06 in our DFT code: both charges' relaxations, the points of both curves, and the searches for lower electronic states (144 atoms): 225 s on one H100.", "HSE06 relaxation of the perfect supercell, and band edges in the primitive cell, in our DFT code (144 atoms): 24 s on one H200.", "HSE06 electron–phonon couplings with the band edges in our DFT code (144 atoms): 162 s on one H100.", "DD-r²SCAN in our DFT code: both charges' relaxations, the points of both curves, and the searches for lower electronic states (144 atoms): 268 s on one H100.", "DD-r²SCAN relaxation of the perfect supercell, and band edges in the primitive cell, in our DFT code (144 atoms): 24 s on one H200.", "HISS in our DFT code: both charges' relaxations, the points of both curves, and the searches for lower electronic states (144 atoms): 334 s on one H100.", "HISS relaxation of the perfect supercell, and band edges in the primitive cell, in our DFT code (144 atoms): 34 s on one H200.", "r²SCAN in our DFT code: both charges' relaxations, the points of both curves, and the searches for lower electronic states (144 atoms): 1,155 s on 32 vCPUs (AMD EPYC 9755).", "r²SCAN relaxation of the perfect supercell, and band edges in the primitive cell, in our DFT code (144 atoms): 17 s on 32 vCPUs (AMD EPYC)."]}